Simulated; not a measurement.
{"formula": "LuCl3", "space_group": "R-3", "property": "refractive index and optical absorption", "method": {"name": "r²SCAN+rVV10 by independent particles, moved to HSE06's gap, without excitons, local fields, phonons or spin–orbit coupling", "program": "dft", "known_error": "In our tests on 54 crystals with direct gaps over 1.2 eV, it missed the refractive index measured below the gap by 3% on average, while Abbe numbers were about a quarter too high, and absorption near the edge was often only half the measured."}, "notes": ["Local fields would lower the index and the absorption most for light polarised perpendicular to its layers. In our tests on four layered semiconductors, that index less the one within the layers was 0.2 to 0.6 too high, so a large birefringence may be half the real one, and a small one many times too small or of the wrong sign.", "The onsets rest on HSE06's gap, which is too narrow in such halides, and leave out excitons, which lower a real edge and so take back part of that error. In our tests on five, that gap lay from 1.5 eV under the measured edge of absorption to 0.3 above it.", "Coordinates of k are in the reciprocal axes of the conventional cell.", "The remaining notes are on the crystal's structure and ground state.", "The gap of a halide in r²SCAN+rVV10 is typically 25 to 35% too narrow, by our tests."], "values": {"refractive_index_at_long_wavelengths": 1.76, "electronic_permittivity": 3.1, "refractive_index_at_589_nm": 1.79, "refractive_index_at_589_nm_by_polarisation": {"across c": 1.8, "along c": 1.77}, "birefringence_at_long_wavelengths": 0.028, "birefringence_at_589_nm": 0.03, "abbe_number": 42, "onset_of_direct_absorption_at_1_per_μm_eV": 6.59, "onset_above_band_gap_eV": 0.3, "onset_of_direct_absorption_at_10_per_μm_eV": 6.79, "direct_absorption_at_589_nm_per_μm": 0, "efficiency_of_an_ideal_solar_cell_0.5_μm_thick_by_direct_absorption_percent": 0.0}, "structure": {"cell": {"a": 6.627, "c": 17.733}, "sites": [["Lu", "6c", 0, 0, 0.1666], ["Cl", "18f", -0.0004, 0.3563, 0.5819]], "relaxed_in": "r²SCAN+rVV10", "starting_structure": "a calculated one from the Alexandria database"}, "ground_state": {"method": "r²SCAN+rVV10", "program": "dft", "energy_above_hull_meV_per_atom": 0, "magnetic_order": "none"}, "notes_on_the_results": {"notes": ["Every transition is moved up by 0.98 eV, which makes the least direct gap 6.58 eV, as in HSE06. The band gap in HSE06 is 6.30 eV, and without phonons nothing is absorbed between the two.", "The transition across r²SCAN+rVV10's least direct gap, at the zone-boundary point k = (0, 0.5, 1), is forbidden or nearly so: its Kane energy 2|p|²/m is under 0.01 eV. The first transition at that point whose mean Kane energy is 1 eV or more lies 0.42 eV higher.", "The polarisations' onsets lie close together: their spread, from where one reaches 1 per μm to where all do, is 0.04 eV.", "Up to 14 eV, the mean ε₂, smoothed by 0.1 eV, has peaks of 5.5 at 7.2 eV, 3.2 at 8.2 eV, 5.3 at 10.0 eV and 4.5 at 11.6 eV."]}, "run_times": {"this_property": ["HSE06 single point with band energies (8 atoms, 3×3×3 k-mesh, bands at 3 k-points): 15 s on 16 vCPUs (Intel Xeon).", "r²SCAN+rVV10 single point with independent-particle optics (8 atoms, 98 k-points, 100 bands, k·p interpolation between the k-points): 52 s on 4 vCPUs (Intel Xeon).", "r²SCAN+rVV10 single point with independent-particle optics (8 atoms, 98 k-points, 1 k-point for the optics, 36 empty bands): 27 s on 4 vCPUs (Intel Xeon).", "Together these used 9.3 vCPU-minutes."]}}